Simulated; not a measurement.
{"formula": "CuTaO3", "space_group": "Pnma", "property": "electric field gradients and quadrupole couplings", "method": {"name": "r²SCAN", "program": "dft", "known_error": "In our tests on 74 crystals, 83 quadrupole couplings of various elements lay typically 10% from the measured ones, and within 25% four times in five, though small ones can be far off."}, "notes": ["The gradients are for atoms at rest. Vzz is the tensor's principal value of largest size. A coupling is the size of eQVzz/h, for the isotope's tabulated quadrupole moment Q (Stone, IAEA, INDC(NDS)-0833, 2021). A site's number counts its element's sites in the structure's order.", "Spin–orbit coupling is left out, which can move the gradients at and beside Ta. In our tests it moved some heavy elements' by next to nothing, and Bi's in Bi₂Se₃ by over half.", "The remaining notes are on the crystal's structure and ground state.", "r²SCAN binds monovalent Cu in oxides too weakly against divalent Cu and the metal, by about 0.1 eV for each Cu atom in our test against measurement. So it makes Cu₂O unstable against CuO and Cu, though the real one is stable.", "r²SCAN puts Cu's and Ag's filled d levels too high, so such a compound's gap is typically 0.8 to 1.5 eV too narrow, and can close.", "With spin–orbit coupling a gap in r²SCAN is usually too narrow, so it needn't be nearer the real one than the gap without."], "caution": "The crystal's structure or ground state is in some doubt; see the notes after the results.", "structure": {"cell": {"a": 5.602, "b": 7.701, "c": 5.2}, "sites": [["Cu", "4c", 0.07, 0.25, 0.4795], ["Ta", "4a", 0, 0, 0], ["O", "4c", 0.0209, 0.25, 0.1073], ["O", "8d", 0.2028, 0.0545, 0.6965]], "relaxed_in": "r²SCAN", "starting_structure": "a calculated one from the Open Quantum Materials Database"}, "values": {"sites": {"Cu": {"Vzz_1e21_V_per_m2": 7.29, "asymmetry": 0.71, "Vzz_axis": "at 72° to its shortest bond (to O)", "isotope": "63Cu", "quadrupole_coupling_size_MHz": 38.8, "highest_NQR_line_MHz": 21.0}, "Ta": {"Vzz_1e21_V_per_m2": -7.31, "asymmetry": 0.68, "isotope": "181Ta", "quadrupole_coupling_size_MHz": 561, "highest_NQR_line_MHz": 114}, "O1": {"Vzz_1e21_V_per_m2": -2.9, "asymmetry": 0.48, "isotope": "17O", "quadrupole_coupling_size_MHz": 1.79, "highest_NQR_line_MHz": 0.516}, "O2": {"Vzz_1e21_V_per_m2": -2.8, "asymmetry": 0.43, "isotope": "17O", "quadrupole_coupling_size_MHz": 1.73, "highest_NQR_line_MHz": 0.502}}}, "ground_state": {"method": "r²SCAN", "program": "dft", "energy_above_hull_meV_per_atom": 102, "magnetic_order": "none"}, "notes_on_the_results": {"notes": ["By Löwdin's projections, Cu's d orbitals hold 9.76 electrons, and dxy + dx²−y² − (dxz + dyz)/2 − dz² is −0.06, with z along the axis of Vzz. These counts move charge from anions to cations, so they compare only between sites with like neighbours, and to about 0.03 electron. A positive imbalance makes Vzz more positive, but uneven p orbitals, which aren't counted, often outweigh it.", "The remaining notes are on the crystal's structure and ground state.", "Another structure of this formula, one from the Materials Project in space group C2/m, lies 60 meV per atom below the crystal."]}, "run_times": {"this_property": ["r²SCAN single point with electric field gradients (20 atoms, 180 k-points): 22 s on 4 vCPUs (AMD EPYC).", "r²SCAN single point (20 atoms, 180 k-points): 26 s on 4 vCPUs (AMD EPYC).", "Together these used 3.2 vCPU-minutes."]}}